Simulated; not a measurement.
{"formula": "MgSbF6", "space_group": "R-3", "property": "electronic permittivity and Born charges", "method": {"name": "HSE06 perturbation theory, with the ions held, on the structure from r²SCAN, in its magnetic order and averaged over that order's domains", "program": "dft", "known_error": "In our tests of HSE06 on 15 magnetic insulators, beside four in which it gave no value or didn't finish, the electronic permittivity was typically 6% from the measured one, and no crystal's mean error was much over 10%, except in two compounds of Eu, whose values were 20 and 51% too high."}, "notes": ["The indices and the reflectance, at normal incidence, hold well below the gap and above the vibrations, and the polarisability is by Clausius and Mossotti's relation. A single permittivity is a mean over directions, and the single index and the reflectance follow from the mean electronic permittivity. The principal indices are listed lowest first, and the birefringence is their spread.", "Tensors have x along a and y in the plane of a and b, and a Born tensor is that of the atom at its site's listed position, with a row for each direction of the field.", "The structure's stability wasn't tested in HSE06.", "The values leave out spin–orbit coupling.", "The remaining notes are on the crystal's structure and ground state.", "r²SCAN can choose the wrong magnetic order, or give one to a crystal that really has none."], "caution": "Some of these results are doubtful; see the notes after them.", "values": {"electronic_permittivity": 2.46, "refractive_index": 1.57, "principal_refractive_indices": [1.561, 1.561, 1.586], "birefringence": 0.025, "reflectance_below_the_gap": 0.049, "electronic_polarisability_Å3_per_formula_unit": 8.68, "electronic_permittivity_tensor": [[2.44, 0, 0], [0, 2.44, 0], [0, 0, 2.52]], "born_charges_e": [{"site": "Mg", "mean": 2.39, "tensor": [[2.32, 0.39, 0], [-0.39, 2.32, 0], [0, 0, 2.55]]}, {"site": "Sb", "mean": 4.29, "tensor": [[4.3, -0.15, 0], [0.15, 4.3, 0], [0, 0, 4.27]]}, {"site": "F", "mean": -1.11, "tensor": [[-1.52, -0.3, 0.75], [-0.22, -0.68, 0.23], [0.72, 0.23, -1.14]]}]}, "structure": {"cell": {"a": 5.231, "c": 14.037}, "sites": [["Mg", "3a", 0, 0, 0], ["Sb", "3b", 0, 0, 0.5], ["F", "18f", 0.0051, 0.3812, 0.749]], "relaxed_in": "r²SCAN", "starting_structure": "a calculated one from the Materials Project"}, "ground_state": {"method": "r²SCAN", "program": "dft", "energy_above_hull_meV_per_atom": 132, "magnetic_order": "antiferromagnetic"}, "notes_on_the_results": {"notes": ["Where the gap without exact exchange is narrow or closed, as it is here, HSE06's electronic permittivity can be far off.", "The remaining notes are on the crystal's structure and ground state.", "In r²SCAN, a gap as narrow as this crystal's is often half the real one, or less.", "By the formula's charges, its Sb has a partly filled s shell, so in the real crystal those ions may split into two valences, and have no moments. In our tests the lowest forms of BaBiO₃, SrBiO₃ and BiO₂ had two Bi sites and no moments."]}, "run_times": {"this_property": ["HSE06 single point (16 atoms, 36 k-points, spin-polarised): 61 s on 16 vCPUs (Intel Xeon).", "HSE06 DFPT permittivity and Born charges with their ground state (16 atoms, 36 k-points, further k-points of its own for the field's response, spin-polarised): 8.3 min on 32 vCPUs (Intel Xeon).", "Together these used 4.7 vCPU-hours."]}}